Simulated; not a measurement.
{"formula": "NaZn3F7", "space_group": "C2/c", "property": "effective masses", "method": {"name": "r²SCAN without spin–orbit coupling or phonons, as the bare bands' conductivity masses, averaged over each edge's carriers at 300 K", "program": "The DFT code and BoltzTraP2 26.3.1", "known_error": "In our tests against HSE06 with spin–orbit coupling, r²SCAN's mean masses were 8% off for the electrons of 12 semiconductors and 13% off for the holes of nine, which were mostly too light."}, "notes": ["A carrier's mass is the harmonic mean over directions.", "The distance to the next band is the least at one k-point, among the states within 0.1 eV of the edge.", "The remaining notes are on the crystal's structure and ground state.", "The gap of a halide in r²SCAN is typically 25 to 35% too narrow, by our tests."], "values": {"electron_mass_mₑ": 0.52, "electron_masses_by_direction_mₑ": {"at 12° from [10−1]": 0.49, "along b": 0.52, "at 22° from [101]": 0.55}, "electron_density_of_states_mass_mₑ": 0.51, "effective_density_of_conduction_states_at_300_K_per_cm3": 9.2e+18, "conduction_bottom_at": "Γ", "distance_to_the_next_conduction_band_eV": 2.87, "hole_mass_mₑ": 1.8, "hole_masses_by_direction_mₑ": {"at 6° from c": 0.88, "at 6° from the normal to the bc plane": 3.0, "along b": 4.5}, "hole_density_of_states_mass_mₑ": 2.1, "effective_density_of_valence_states_at_300_K_per_cm3": 7.6e+19, "valence_top_at": "Γ", "distance_to_the_next_valence_band_eV": 0.32}, "structure": {"cell": {"a": 12.355, "b": 7.171, "c": 7.135, "beta": 123.06}, "sites": [["Na", "4a", 0, 0, 0], ["Zn", "4b", 0, 0.5, 0], ["Zn", "4c", 0.25, 0.25, 0], ["Zn", "4d", 0.25, 0.25, 0.5], ["F", "4e", 0, 0.3929, 0.25], ["F", "8f", 0.1101, 0.2857, 0.044], ["F", "8f", 0.1642, 0.0194, 0.4054], ["F", "8f", 0.1548, 0.3076, 0.6663]], "relaxed_in": "r²SCAN", "starting_structure": "a calculated one from the Open Quantum Materials Database"}, "ground_state": {"method": "r²SCAN", "program": "dft", "energy_above_hull_meV_per_atom": 63, "magnetic_order": "none"}, "run_times": {"this_property": ["r²SCAN single point with band energies, 5 runs (22 atoms, 48 k-points): from 5 s (bands at 57 k-points) to 16 s (bands at 320 k-points) on 16 vCPUs (AMD EPYC), summing to 61 s.", "BoltzTraP2, band interpolation and Boltzmann transport (22 atoms, 3 bands, 564 irreducible k-points): 5 s on 4 vCPUs (AMD EPYC).", "Together these used 17 vCPU-minutes."]}}